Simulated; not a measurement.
{"formula": "AsSF", "space_group": "P2_1/m", "property": "point defect", "of": {"defect": "Mn on As's site"}, "method": {"name": "r²SCAN+rVV10 supercell at one k-point, searched from several starting structures in PBEsol, corrected for its size, and set against HSE06's band edges", "program": "VASP 6.6.1, with our DFT code for the band edges and the permittivity, and pydefect 0.10.1 for the correction", "known_error": "Twenty-nine levels of Ti to Cu, nearly all in tetrahedral semiconductors, were 0.2 eV from measured ones on average, but both in gaps of over 3.5 eV were 0.8 too high; formation energies were 0.5 eV off for Schottky and Frenkel pairs, nearly all in halides, and a like calculation of neutral oxygen vacancies was 0.8 eV off."}, "notes": ["Charges from +4 to −4 were calculated, in a supercell of 48 atoms whose images lie 10.4 Å apart. There, at one mean-value k-point, away from Γ, VASP relaxed 46 defect structures with PBEsol, and then, with r²SCAN+rVV10, the best at each charge that the defect held. A relaxation stops, often at its first step in the second functional, once it is predicted to gain under 4 meV more in the first or 8 meV in the second, and that gain is counted. One that runs out of steps may have up to 50 meV left. The size correction (after Kumagai and Oba) uses a static permittivity of 3.9 to 9.7 by axis.", "Only the nearest neighbours are listed, so longer bonds may be left out.", "The remaining notes are on the crystal's structure and ground state.", "The gap in r²SCAN+rVV10 is typically 20 to 30% too narrow, by our tests."], "caution": "Some of these results are doubtful; see the notes after them.", "structure": {"cell": {"a": 4.668, "b": 3.266, "c": 8.117, "beta": 92.7}, "sites": [["As", "2e", 0.2366, 0.25, 0.1702], ["S", "2e", 0.764, 0.25, 0.6393], ["F", "2e", 0.6166, 0.25, 0.1407]], "relaxed_in": "r²SCAN+rVV10", "starting_structure": "a calculated one from the Alexandria database"}, "values": {"stable_charges": null, "transition_levels": null, "formation_energy_with_fermi_level_at_valence_band_top_eV": null, "formation_energy_with_fermi_level_in_mid_gap_eV": null}, "ground_state": {"method": "r²SCAN+rVV10", "program": "our DFT code", "energy_above_hull_meV_per_atom": 54, "magnetic_order": "none"}, "notes_on_the_results": {"notes": ["The band edges are HSE06's, by our DFT code, 3.4 eV apart. Aligned by the mean electrostatic potential, HSE06's valence-band top lies 0.31 eV below r²SCAN+rVV10's, and its conduction-band bottom 0.32 eV above r²SCAN+rVV10's, whose gap is 2.82 eV with the supercell's settings. Unless it is said below, a deep level stays put while those edges move, so its depth changes by that edge's shift.", "The defect's levels aren't settled, since at a charge of +4, +3, −3 and −4 the whole cell rearranged. Started from the same rearrangement, the perfect supercell gains nothing that matters in PBEsol, so the rearrangement is the defect's own, and reaches too far for this cell.", "The study goes on without counting those runs of the defect, so none of the numbers below is settled. That leaves no calculated state at a charge of +4, +3 and −4, though one there may be stable. It may lie far lower, so any formation energy below may be far too high, and any charge beyond those that were calculated is a guess. As the Fermi level rises through the gap, the defect's charge goes from +1 to 0, then −1, then −2. (+1/0) lies 0.53 eV above the valence-band top and 2.92 eV below the conduction-band bottom. (0/−1) lies 1.63 eV above the valence-band top and 1.81 eV below the conduction-band bottom. (−1/−2) lies 3.34 eV above the valence-band top and 0.10 eV below the conduction-band bottom.", "At a charge of +1, with three unpaired electrons and 89% of the atoms' spin on one Mn, it has 4 F at 1.80 to 2.14 Å and 2 S at 2.28 Å, where As had 1 F at 1.80 Å and 2 S at 2.25 Å, and lies 0.5 Å off the site, and one F atom has moved 1.7 Å towards the defect's site. At a charge of 0, with four unpaired electrons and 91% of the atoms' spin on one Mn, it has 3 F at 1.95 to 2.10 Å and 2 S at 2.29 Å, where As had 1 F at 1.80 Å and 2 S at 2.25 Å, and lies 0.7 Å off the site, and 3 F atoms have moved 0.6 to 0.7 Å off their sites. At a charge of −1, with five unpaired electrons and 96% of the atoms' spin on one Mn, it has 1 F at 1.96 Å and 2 S at 2.38 Å, where As had 1 F at 1.80 Å and 2 S at 2.25 Å, and lies 0.6 Å off the site, and one F atom has moved 0.7 Å away from the defect's site. At a charge of −2, with four unpaired electrons and 88% of the atoms' spin on one Mn, it has 3 F at 2.04 to 2.38 Å and 2 S at 2.41 Å, where As had 1 F at 1.80 Å and 2 S at 2.25 Å, and lies 0.6 Å off the site, and one F atom has moved 0.7 Å away from the defect's site.", "Formation energy, not settled: 1.51 eV with the Fermi level in mid-gap (1.07 eV at the valence-band top and −0.32 eV at the conduction-band bottom), under the conditions of growth that favour the defect most, with chemical potentials, counted from the elements at 0 K, of −2.90 eV for Mn and −0.43 eV for As, in equilibrium with elemental S, solid AsF₃ from the Materials Project, solid As₂S₃ from the Materials Project and solid MnF₂ from the Materials Project. Where the energy is below zero, the defect would form until it had moved the Fermi level. These energies put the crystal 54 meV per atom above its competing phases of other formulas, so it is taken as level with them, which narrows the chemical potentials' range or fixes them.", "At a charge of 0 the defect can capture an electron from the conduction-band bottom, which frees 1.81 eV. Its luminescence isn't settled, since its levels aren't, so these numbers are only for information. The atoms then move, by 4.1 amu^½ Å in mass-weighted distance, and give 0.69 eV to phonons, so the emission peaks at 1.13 eV. Of that relaxation, 0.17 eV is the correction for the cell's size, mostly for the ions' polarisation beyond it. The motion and its forces are only those within the cell. By the forces that set off that motion, the phonons' mean energy is 37 meV, and so the Huang–Rhys factor is 19. That makes the band 0.38 eV wide at half its height in the cold, and 0.48 eV at 300 K. The two states' parabolas cross 0.46 eV up, which is the classical barrier to capture without light. Any error in HSE06's gap passes into these energies.", "At a charge of +4, +3, −3 and −4 at least one starting structure didn't settle, or rearranged the whole cell, and is left out. Where Mn has a partly filled d or f shell, its levels are less sure, since r²SCAN misplaces such a shell. That near the conduction-band bottom, and at so high a charge, (−1/−2) may not lie in the gap at all, given the error of the correction for the cell's size.", "These further numbers aren't settled. States at a charge of −3 and −4 aren't counted, since the whole cell rearranged. States at a charge of +4 and +3 aren't counted, since the whole cell rearranged, and some of the charge is in a band. If they are counted, then by r²SCAN+rVV10's own states, at +4, +3, +2, +1, 0, −1, −2, −3 and −4, (−1/−3) lies 0.14 eV below the conduction-band bottom, the uncounted state at a charge of +4 misses being stable by 3.96 eV, the uncounted state at a charge of +3 misses being stable by 1.43 eV and the uncounted state at a charge of −4 misses being stable by 2.34 eV. A carrier in a wide orbital is counted from its band edge there, and moves with it from r²SCAN to HSE06. The energy of so spread a hole depends on the cell. At its one k-point, the perfect crystal's highest filled level lies 0.03 eV below the valence-band top.", "The remaining notes are on the crystal's structure and ground state.", "The crystal's relaxation began in space group P-1 with 6 atoms in the primitive cell, and ended within 0.03 Å of the higher symmetry of space group P2_1/m.", "Started from a learned potential's guess instead, DFT relaxes the crystal into another form, with space group C2/m and 20.57 Å³ per atom, which is 5 meV per atom lower."]}, "run_times": {"this_property": ["Our DFT code, r²SCAN single point, 2 runs (6 atoms): 9 s (80 k-points) and 17 s (324 k-points) on 4 vCPUs (AMD EPYC).", "Our DFT code, r²SCAN single point with band energies, 3 runs (6 atoms, 80 k-points): from 10 s (bands at 75 k-points) to 12 s (bands at 60 k-points) on 4 vCPUs (AMD EPYC), summing to 33 s.", "Our DFT code, HSE06 single point with band energies (6 atoms, 80 k-points, bands at 6 k-points): 47 s on 16 vCPUs (AMD EPYC).", "Our DFT code, r²SCAN single point with band energies (6 atoms, 144 k-points, bands at 4 k-points): 13 s on 4 vCPUs (Intel Xeon).", "Our DFT code, r²SCAN DFPT Γ-point phonons, permittivity and Born charges with their ground state (6 atoms, 120 k-points, further k-points of its own for the field's response): 19 s on 16 vCPUs (AMD EPYC).", "pydefect, finite-size charge corrections, 51 runs: 1 to 4 s each on 4 vCPUs (AMD EPYC), summing to 2.0 min.", "Its runs, timed or not, include those on the perfect crystal, and any on an element, but not those behind its hull of competing phases."]}}